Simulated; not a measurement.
{"property": "formation energy and charge levels of a defect in a 2D semiconductor or insulator", "host": "monolayer GeSe (puckered)", "formula": "GeSe", "defect": "Sn on a site of Se", "symbol": "Sn_Se", "series": ["Atoms on a site of Se, in monolayer GeSe, with what is put in changing", "Monolayers with Sn on the site of an anion, with the host changing"], "method": "Plane-wave PAW DFT in our DFT code, on a free-standing monolayer that repeats only in its plane, with no symmetry and no vibrations. r²SCAN+rVV10 made 103 rough relaxations in a cell of 48 sites at one k-point, from different sites, remade bonds, random moves and net spins, and from the lowest neutral shapes among 120 relaxations in a learned potential. The search had no starts from the learned potential PET-MAD. In 3,051 other cases its starts gave a neutral form over 0.1 eV (4% of a typical gap) below the other first starts' in 1.0%, and such a form of another defect in 2.4%. That test covered only neutral states. r²SCAN+rVV10 relaxed the lowest few at each charge in the main cell of 100 sites at Γ, and HSE06, which has no dispersion here, relaxed the lowest few of those, and each charge's shape at the next. r²SCAN+rVV10 also tried HSE06's lowest. rev-vdW-DF2 relaxed only r²SCAN+rVV10's lowest, or failing that HSE06's. Each of these three functionals has its own lattice, which is held. Forces were brought under 0.025 eV/Å. The charges from −2 to +2 were tried. The screened hybrid is a single point on HSE06's structure. It is r²SCAN with a share of exact exchange that follows the sheet's calculated screening, from 8% at short range to 100% at long range. Spin–orbit coupling is only in the values that name it, which are single points with any moment along the normal. Each listed charge's lowest state in the main cell was tested by our DFT code's search for lower electronic states. A charged cell is corrected to a lone defect by our own form of the dielectric-slab correction (after Komsa and others, Phys. Rev. X 4, 031044), with r²SCAN+rVV10's static polarisabilities and the far atoms' potentials.", "lab_check_and_known_error": "This kind missed its lab check for levels, sites and ionisation energies, and passed it for the type of doping. The levels were measured by tunnelling in Mo and W dichalcogenides on substrates, while these sheets are free, and are themselves uncertain by 0.1 to 0.35 eV. With spin–orbit shifts added, HSE06's one-electron levels missed 21 measured depths by 0.30 eV on average (14% of the gap, against a mark of 10%), mostly by being shallower, and ordered 87% of clearly different pairs rightly. Its charge transition levels missed 12 by 0.29 eV (15%), the screened hybrid's by 0.27 (14%), and both ordered only 55% rightly. HSE06 had the measured type of doping in 24 of 26 cases, and the site, shape or spin in 10 of 14, some of them measured on thicker crystals, and two hosts' ionisation energies missed by 3% on average. Before doubtful measurements were set aside those were 25 of 29, 10 of 15 and, for three hosts, 6%. No formation energy was checked against a measurement. In r²SCAN+rVV10, and mostly in Mo and W dichalcogenides, a cell about twice as large moved formation energies and levels by 0.02 eV on average (under 1% of the mean energy or gap), though a shallow carrier's can move by 0.2. In that functional VASP repeated 49 formation energies to 0.02 eV on average (0.7% of their mean size), and 99 levels to under 0.01 eV (0.3% of the gap). In 59 cases from across this kind, a search with three times the starts found an HSE06 state that was over 0.1 eV lower (4% of a typical gap) at 10 of 195 charges, by up to 0.85 eV, though at none in a Mo or W dichalcogenide.", "definitions": "A defect counts as named while its guests stay near their sites and no other atom leaves its own by most of a bond. Other defects of the same atoms, such as swaps, weren't searched in full. Charge transition levels are thermodynamic, between the lowest shapes and spins found at each charge, and include the weakly screened energy of charging a sheet in vacuum. Of the band gaps, only the screened hybrid's and G₀W₀'s have that energy too, so a level just beyond another method's edge (a negative depth) can be inside a free sheet's gap. The screened hybrid's depths can be a few tenths of an eV too large, as its gap is mostly wider than G₀W₀'s and lacks spin–orbit coupling. A substrate or a dielectric would narrow the gap, and make donors and acceptors shallower. A carrier spreads over the cell if its mean weight on the outer half of the atoms is over 60% of that on all. A charge that is only such a carrier isn't counted, and a method that doesn't hold a charge has no value for its levels. A defect that is positive at mid-gap acts as a donor, and one that is negative as an acceptor, while a neutral one may still be a deep trap. There two charges are given where a level lies within 0.1 eV, and a neutral defect's spread carrier counts as given up. The screening length is 2π times the in-plane polarisability. One-electron levels are Kohn–Sham eigenvalues above that method's valence band, aligned by the far atoms with no charge correction. They're among the ten bands on either side of the last filled one, less those that spread over the cell. Without spin or spin–orbit coupling each holds two electrons. HSE06's solid reservoirs have r²SCAN+rVV10's cells, which are scaled to its own minimum unless they hold layers, chains or molecules. In a limit that is rich in one of the host's elements, the monolayer sets the other's, and no further compound is considered. A method in which the monolayer is unstable against its elements has no such limits. Heights count from the bent sheet, and nearest atoms are in Å from the defect's middle, with z along the normal. Moments are Hirshfeld's. A small v is a vacancy.", "notes": ["In HSE06 and r²SCAN+rVV10 neutral Sn_Se is metastable, since the same atoms are lower as another defect, which is described at the end. No barrier between them was calculated, and no other neutral value is of that form.", "Sn_Se(+2) is counted, in r²SCAN+rVV10 and the runs that start from it, with another shape. There: One Sn lies 0.15 Å inwards and 0.21 Å sideways from a site of Se, with 3 Ge at 2.71 and 2.81 (×2) Å and 1 Se at 3.10 Å. The sheet bends by 0.4 Å across the cell.", "Sn_Se(+2) fits the model of its charge poorly, so its correction is less sure.", "Sn_Se(-1) ended with another shape in rev-vdW-DF2 than it started with.", "In HSE06 the charge +1 is stable over less than 0.15 eV, which is within the method's error.", "In the screened hybrid the charge -2 isn't listed as stable, since it's the lowest only at Fermi levels where the perfect sheet itself traps carriers, or within 0.05 eV of those."], "host_values": {"lattice_constants_Å": {"HSE06": [3.798, 4.605], "r²SCAN+rVV10": [3.765, 4.633], "rev-vdW-DF2": [3.96, 4.285]}, "bonds_in_HSE06_Å": {"Ge–Se": [2.52, 2.57]}, "band_gap_eV": {"HSE06": 1.91, "screened hybrid": 2.65, "r²SCAN+rVV10": 1.61, "rev-vdW-DF2": 1.19, "r²SCAN+rVV10 with spin–orbit coupling": 1.57, "G₀W₀ from r²SCAN, on HSE06's structure": 2.65}, "valence_band_from_the_vacuum_eV": {"HSE06": -5.12, "screened hybrid": -5.51, "r²SCAN+rVV10": -4.99, "rev-vdW-DF2": -4.71, "r²SCAN+rVV10 with spin–orbit coupling": -4.97}, "static_screening_length_in_r²SCAN+rVV10_Å": 46.0, "carriers_trapped_by_the_perfect_sheet": {"about": "In the same cells and methods, the sheet with no defect was searched for a pair of holes or of electrons that traps itself, from joined atoms and broken bonds, and in HSE06 for a single carrier, from a few distortions. A positive depth means that they are lower trapped than in the band, and a negative one that the state is metastable. No barrier to trapping was calculated, and none of this was checked against a measurement.", "states": [{"carriers": "an electron", "structure_in_HSE06": "No bond is made or broken. The largest moment is 0.23 μB, on Ge.", "transition": "(0/-1)", "below_the_conduction_band_eV": {"HSE06": -0.34, "screened hybrid": 0.04}}, {"carriers": "two electrons", "structure_in_HSE06": "Of the host's atoms, these have drawn together: Ge–Ge from 3.94 to 2.61 Å, Ge–Se from 3.45 to 2.61 Å and Ge–Se from 3.45 to 2.74 Å. Of the host's atoms, these have drawn apart: Ge–Se from 2.57 to 3.12 Å, Ge–Se from 2.57 to 3.16 Å and Ge–Se from 2.57 to 3.47 Å. The sheet bends by 0.3 Å across the cell.", "transition": "(0/-2)", "below_the_conduction_band_eV": {"HSE06": -0.17, "screened hybrid": 0.22, "r²SCAN+rVV10": -0.33}}]}, "formation_energy_eV_per_formula_unit": {"HSE06": -0.36, "r²SCAN+rVV10": -0.17, "rev-vdW-DF2": -0.29}}, "formation_energy_when_neutral_eV": {"caution": "Some of these results are doubtful; see the notes after them.", "from α-Sn and solid Se (P3_121)": {"HSE06": 2.1, "r²SCAN+rVV10": 2.05, "rev-vdW-DF2": 2.01}, "on the two limits": "They are lower bounds, since a guest's own compounds with the host's elements may form first, which can raise them by several eV.", "Ge-rich, with Sn from α-Sn": {"HSE06": 1.74, "r²SCAN+rVV10": 1.88, "rev-vdW-DF2": 1.72}, "Se-rich, with Sn from α-Sn": {"HSE06": 2.1, "r²SCAN+rVV10": 2.05, "rev-vdW-DF2": 2.01}, "notes_on_the_results": {"caution": ["At the charge 0 the same atoms were 0.4 eV lower as another defect, in HSE06, which isn't counted."]}}, "charge_with_the_Fermi_level_at_mid_gap": {"HSE06": "0", "screened hybrid": "0", "r²SCAN+rVV10": "0", "rev-vdW-DF2": "0"}, "charges_stable_within_the_gap": {"HSE06": [1, 0, -1], "screened hybrid": [1, 0, -1]}, "charge_transition_levels": [{"transition": "(+2/+1)", "caution": "Some of these results are doubtful; see the notes after them.", "from_the_vacuum_eV": {"HSE06": -5.54, "screened hybrid": -5.76, "r²SCAN+rVV10": -5.66, "rev-vdW-DF2": -5.36, "r²SCAN+rVV10 with spin–orbit coupling": -5.66}, "above_the_valence_band_eV": {"HSE06": -0.43, "screened hybrid": -0.24, "r²SCAN+rVV10": -0.67, "rev-vdW-DF2": -0.64, "r²SCAN+rVV10 with spin–orbit coupling": -0.69}, "below_the_conduction_band_eV": {"HSE06": 2.33, "screened hybrid": 2.9, "r²SCAN+rVV10": 2.28, "rev-vdW-DF2": 1.83, "r²SCAN+rVV10 with spin–orbit coupling": 2.26}, "notes_on_the_results": {"caution": ["The defect overlaps its images, so this value depends on the cell's size. In r²SCAN+rVV10 it moves by -0.12 eV from Γ to the zone's boundary. At the charge +2, r²SCAN+rVV10 has another shape or spin than HSE06, and rev-vdW-DF2 starts from that."]}}, {"transition": "(+1/0)", "caution": "Some of these results are doubtful; see the notes after them.", "from_the_vacuum_eV": {"HSE06": -5.08, "screened hybrid": -5.14, "r²SCAN+rVV10": -5.08, "rev-vdW-DF2": -4.85, "r²SCAN+rVV10 with spin–orbit coupling": -5.07}, "above_the_valence_band_eV": {"HSE06": 0.04, "screened hybrid": 0.38, "r²SCAN+rVV10": -0.09, "rev-vdW-DF2": -0.14, "r²SCAN+rVV10 with spin–orbit coupling": -0.1}, "below_the_conduction_band_eV": {"HSE06": 1.87, "screened hybrid": 2.28, "r²SCAN+rVV10": 1.69, "rev-vdW-DF2": 1.33, "r²SCAN+rVV10 with spin–orbit coupling": 1.67}, "notes_on_the_results": {"caution": ["At the charge 0 the same atoms were 0.4 eV lower as another defect, in HSE06, which isn't counted."]}}, {"transition": "(0/-1)", "caution": "Some of these results are doubtful; see the notes after them.", "from_the_vacuum_eV": {"HSE06": -3.72, "screened hybrid": -3.82, "r²SCAN+rVV10": -3.79, "rev-vdW-DF2": -3.98, "r²SCAN+rVV10 with spin–orbit coupling": -3.78}, "above_the_valence_band_eV": {"HSE06": 1.39, "screened hybrid": 1.69, "r²SCAN+rVV10": 1.2, "rev-vdW-DF2": 0.73, "r²SCAN+rVV10 with spin–orbit coupling": 1.19}, "below_the_conduction_band_eV": {"HSE06": 0.51, "screened hybrid": 0.96, "r²SCAN+rVV10": 0.41, "rev-vdW-DF2": 0.46, "r²SCAN+rVV10 with spin–orbit coupling": 0.38}, "notes_on_the_results": {"caution": ["At the charge 0 the same atoms were 0.4 eV lower as another defect, in HSE06, which isn't counted."]}}, {"transition": "(-1/-2)", "from_the_vacuum_eV": {"HSE06": -3.12, "screened hybrid": -3.11, "r²SCAN+rVV10": -3.11, "rev-vdW-DF2": -3.42, "r²SCAN+rVV10 with spin–orbit coupling": -3.11}, "above_the_valence_band_eV": {"HSE06": 2.0, "screened hybrid": 2.41, "r²SCAN+rVV10": 1.88, "rev-vdW-DF2": 1.29, "r²SCAN+rVV10 with spin–orbit coupling": 1.86}, "below_the_conduction_band_eV": {"HSE06": -0.09, "screened hybrid": 0.25, "r²SCAN+rVV10": -0.27, "rev-vdW-DF2": -0.11, "r²SCAN+rVV10 with spin–orbit coupling": -0.3}, "notes_on_the_results": {"caution": ["In HSE06 and the screened hybrid the perfect sheet's own level for trapped electrons is deeper than this one or within 0.2 eV of it, so in this step the defect holds them little better, if at all."]}}], "agreement_of_the_methods": "HSE06, r²SCAN+rVV10 and rev-vdW-DF2 agree on the sign of the formation energy from the elements, and span 0.09 eV, or 4% of the largest. HSE06, screened hybrid, r²SCAN+rVV10 and rev-vdW-DF2 agree on its charge at mid-gap. From the vacuum, the 4 functionals' (+2/+1) levels span 0.40 eV, or 21% of HSE06's gap. From the vacuum, the 4 functionals' (+1/0) levels span 0.29 eV, or 15% of HSE06's gap. From the vacuum, the 4 functionals' (0/-1) levels span 0.26 eV, or 14% of HSE06's gap. From the vacuum, the 4 functionals' (-1/-2) levels span 0.31 eV, or 16% of HSE06's gap.", "states": [{"charge": 2, "method": "HSE06", "net_spin_μB": 0, "structure": "One Sn lies 0.88 Å outwards and 0.72 Å sideways from a site of Se, with 3 Ge at 2.84, 2.86 and 3.03 Å. From it, that site's other neighbours are 2 Ge at 3.44 and 3.53 Å. The sheet bends by 0.5 Å across the cell.", "Bader_charges_e": ["Sn +0.37"], "one_electron_levels_in_the_gap_eV": {"HSE06": ["0.07: filled, 46% on Se, 43% on Ge, 11% on Sn", "1.14: empty, 55% on Ge, 35% on Se, 10% on Sn", "1.37: empty, 55% on Ge, 27% on Se, 18% on Sn"], "r²SCAN+rVV10 with spin–orbit coupling": ["0.36 (×2): empty", "0.88 (×2): empty"]}, "charge_correction_eV": 2.2, "nearest_atoms": ["Sn -0.02 -0.36 1.63", "Ge 0.01 -0.11 -1.39", "Ge -1.90 2.37 0.73", "Ge -1.73 -2.37 0.57", "Ge 1.76 -2.35 0.59", "Ge 1.98 2.42 0.75", "Se -3.61 0.52 0.76", "Se 3.67 0.54 0.78", "Se 0.02 -4.13 0.64"], "next_states_found": [{"higher_by_eV": {"HSE06": 0.02}, "net_spin_μB": 0, "structure": "One Sn lies 0.96 Å outwards and 0.80 Å sideways from a site of Se, with 2 Ge at 2.82 and 2.88 Å. From it, that site's other neighbours are 3 Ge at 3.12, 3.14 and 3.72 Å. The sheet bends by 0.5 Å across the cell."}, {"higher_by_eV": {"HSE06": 0.06}, "net_spin_μB": 0, "structure": "One Sn lies 0.19 Å inwards and 0.29 Å sideways from a site of Se, with 3 Ge at 2.72, 2.83 and 2.86 Å and 1 Se at 2.97 Å. Of the host's atoms, these have drawn together: Ge–Se from 3.45 to 2.75 Å. The sheet bends by 0.4 Å across the cell."}]}, {"charge": 1, "method": "HSE06", "net_spin_μB": 1, "structure": "One Sn lies 0.22 Å inwards and 0.24 Å sideways from a site of Se, with 3 Ge at 2.71, 2.77 and 2.79 Å. The sheet bends by 0.4 Å across the cell.", "largest_moments_μB": ["Ge 0.33", "Sn 0.20", "Ge 0.08"], "Bader_charges_e": ["Sn +0.32"], "one_electron_levels_in_the_gap_eV": {"HSE06": ["1.23: up, empty, 46% on Ge, 28% on Se, 27% on Sn", "0.70: down, empty, 53% on Ge, 29% on Se, 18% on Sn", "1.32: down, empty, 46% on Ge, 27% on Se, 27% on Sn"], "r²SCAN+rVV10 with spin–orbit coupling": ["0.40: empty", "0.88: empty", "0.96: empty"]}, "charge_correction_eV": 0.58, "nearest_atoms": ["Sn 0.00 0.00 0.78", "Ge -2.19 1.70 1.02", "Ge 1.94 1.64 1.72", "Ge -0.23 -0.69 -1.89", "Se 1.58 2.23 -0.75", "Ge 1.60 -2.72 0.81", "Ge -2.02 -2.65 0.80", "Se 3.66 -0.13 1.11", "Se 1.74 -2.30 -1.64", "Se -4.05 0.06 0.92", "Se -2.14 2.47 -1.31"], "next_states_found": [{"higher_by_eV": {"HSE06": 0.16}, "net_spin_μB": 1, "structure": "One Sn lies 0.96 Å outwards and 0.44 Å sideways from a site of Se, with 3 Ge at 2.81, 2.84 and 3.00 Å. From it, that site's other neighbours are 1 Ge at 3.14 Å. Around a taken site of Se, Ge–Ge has closed from 3.94 to 3.20 Å. The sheet bends by 0.2 Å across the cell."}, {"higher_by_eV": {"HSE06": 0.42}, "net_spin_μB": 3, "structure": "One Sn lies 0.40 Å outwards and 0.18 Å sideways from a site of Se, with 3 Ge at 2.82 Å."}]}, {"charge": 0, "method": "HSE06", "net_spin_μB": 0, "structure": "One Sn lies 0.26 Å inwards from a site of Se, with 3 Ge at 2.72 Å. The sheet bends by 0.4 Å across the cell.", "Bader_charges_e": ["Sn +0.20"], "one_electron_levels_in_the_gap_eV": {"HSE06": ["0.03: filled, 54% on Ge, 25% on Se, 22% on Sn", "1.40: empty, 45% on Ge, 28% on Sn, 27% on Se"], "r²SCAN+rVV10 with spin–orbit coupling": ["0.01 (×2): filled", "0.10 (×2): filled", "1.07 (×2): empty"]}, "nearest_atoms": ["Sn 0.00 0.00 0.82", "Ge 2.10 1.54 1.59", "Ge -2.10 1.55 1.59", "Ge 0.00 -0.78 -1.79", "Ge -1.80 -2.73 0.82", "Ge 1.81 -2.73 0.82", "Se 1.88 2.30 -0.83", "Se -1.88 2.30 -0.83", "Se 3.88 -0.20 1.05", "Se -3.88 -0.20 1.05"], "next_states_found": [{"higher_by_eV": {"HSE06": 0.49}, "net_spin_μB": 2, "structure": "One Sn lies 0.21 Å outwards and 0.27 Å sideways from a site of Se, with 3 Ge at 2.75 (×2) and 2.77 Å. The sheet bends by 0.2 Å across the cell."}]}, {"charge": -1, "method": "HSE06", "net_spin_μB": 1, "structure": "One Sn lies 0.18 Å sideways from a site of Se, with 3 Ge at 2.72 Å. The sheet bends by 0.3 Å across the cell.", "largest_moments_μB": ["Sn 0.36", "Ge 0.21", "Ge 0.06", "Ge 0.06"], "Bader_charges_e": ["Sn -0.00"], "one_electron_levels_in_the_gap_eV": {"HSE06": ["0.15 (×2): up, filled, 51% on Ge, 32% on Se, 17% on Sn", "0.78: up, filled, 42% on Ge, 30% on Se, 28% on Sn", "0.20: down, filled, 55% on Ge, 23% on Se, 21% on Sn", "0.33: down, filled, 50% on Ge, 37% on Se, 13% on Sn", "1.58: down, empty, 49% on Ge, 28% on Sn, 24% on Se"], "r²SCAN+rVV10 with spin–orbit coupling": ["0.14: filled", "0.18: filled", "0.26: filled", "0.34: filled", "0.73: filled", "1.28: empty"]}, "charge_correction_eV": 0.57, "nearest_atoms": ["Sn 0.00 0.00 1.16", "Ge 2.07 1.70 1.62", "Ge -2.07 1.71 1.62", "Ge 0.00 -0.55 -1.50", "Ge 1.80 -2.53 1.04", "Ge -1.80 -2.54 1.04", "Se -1.91 2.44 -0.81", "Se 1.91 2.44 -0.81", "Se -3.91 -0.03 1.16", "Se 3.91 -0.03 1.16"], "next_states_found": [{"higher_by_eV": {"HSE06": 0.23}, "net_spin_μB": 1, "structure": "One Sn lies 0.85 Å outwards and 0.39 Å sideways from a site of Se, with 5 Ge at 2.79 (×2), 2.86, 3.04 and 3.10 Å. Around a taken site of Se, Ge–Ge has closed from 3.94 to 3.40 Å."}]}, {"charge": -2, "method": "HSE06", "net_spin_μB": 0, "structure": "One Sn lies 0.84 Å outwards and 0.34 Å sideways from a site of Se, with 5 Ge at 2.78 (×2), 2.81 and 2.97 (×2) Å. Of the host's atoms, these have drawn apart: Ge–Se from 2.57 to 3.03 Å (×2). The sheet bends by 0.2 Å across the cell.", "Bader_charges_e": ["Sn -0.12"], "one_electron_levels_in_the_gap_eV": {"HSE06": ["0.33: filled, 44% on Ge, 40% on Se, 17% on Sn", "0.46: filled, 57% on Ge, 26% on Se, 18% on Sn", "0.67: filled, 50% on Ge, 31% on Se, 19% on Sn"], "r²SCAN+rVV10 with spin–orbit coupling": ["0.35 (×2): filled", "0.49 (×2): filled", "0.68 (×2): filled"]}, "charge_correction_eV": 2.37, "nearest_atoms": ["Sn 0.00 0.00 2.18", "Ge 0.00 -0.19 -0.63", "Ge 2.00 1.85 1.59", "Ge -2.00 1.85 1.59", "Ge 1.71 -2.24 1.24", "Ge -1.71 -2.24 1.24", "Se -1.90 2.46 -0.92", "Se 1.90 2.46 -0.92", "Se 1.92 -1.93 -1.23", "Se -1.92 -1.93 -1.23"], "next_states_found": [{"higher_by_eV": {"HSE06": 0.04}, "net_spin_μB": 0, "structure": "One Sn lies 0.41 Å inwards and 0.23 Å sideways from a site of Se, with 5 Ge at 2.70, 2.73 (×2) and 2.94 (×2) Å. Of the host's atoms, these have drawn apart: Ge–Se from 2.57 to 3.10 Å and Ge–Se from 2.57 to 3.11 Å. The sheet bends by 0.2 Å across the cell."}]}], "lowest_neutral_shapes_of_the_search": [{"method": "r²SCAN+rVV10, roughly, in the small cell", "above_the_lowest_eV": 0.0, "net_spin_μB": 0, "structure": "One Sn lies 0.19 Å inwards from a site of Se, with 3 Ge at 2.71 Å. The sheet bends by 0.2 Å across the cell."}, {"method": "r²SCAN+rVV10, roughly, in the small cell", "above_the_lowest_eV": 0.32, "net_spin_μB": 2, "structure": "One Sn lies 0.27 Å outwards and 0.29 Å sideways from a site of Se, with 3 Ge at 2.75 and 2.77 (×2) Å."}, {"method": "r²SCAN+rVV10, roughly, in the small cell", "above_the_lowest_eV": 0.35, "net_spin_μB": 0, "structure": "One Sn lies 0.26 Å outwards and 0.58 Å sideways from a site of Se, with 4 Ge at 2.79 (×2), 2.90 and 3.03 Å and 1 Se at 2.89 Å. Around a taken site of Se, Ge–Ge has closed from 3.95 to 3.14 Å. The sheet bends by 0.2 Å across the cell."}, {"method": "r²SCAN+rVV10, roughly, in the small cell", "above_the_lowest_eV": 0.37, "net_spin_μB": 0, "structure": "One Sn lies 0.85 Å outwards and 0.45 Å sideways from a site of Se, with 3 Ge at 2.63, 2.78 and 3.05 Å. From it, that site's other neighbours are 1 Ge at 3.15 Å. Around a taken site of Se, Ge–Ge has closed from 3.95 to 2.99 Å."}], "the_same_neutral_atoms_as_another_defect": {"lower_by_eV": {"HSE06": 0.37, "r²SCAN+rVV10": 0.36}, "method": "HSE06", "net_spin_μB": 0, "structure": "One Ge lies 0.57 Å inwards and 0.42 Å sideways from a site of Se, with 2 Ge at 2.54 and 2.57 Å, 1 Se at 2.55 Å and 1 Sn at 2.70 Å. One Sn lies 1.31 Å beyond the sheet's outer plane of atoms, in a hollow, with 1 Se at 2.69 Å and 2 Ge at 2.70 and 2.76 Å. A site of Ge is empty, and around it Se–Se is 3.84 Å, against 3.79 Å in the perfect sheet. Those two sites are 2.57 Å apart. The sheet bends by 0.3 Å across the cell."}, "run_times": ["r²SCAN+rVV10 single point in our DFT code (48 atoms): 20 s on 4 vCPUs (AMD EPYC).", "r²SCAN+rVV10 rough relaxations of the search, up to eight in turn, in our DFT code, 22 runs (48 atoms): 91 to 1,875 s each on 4 vCPUs (AMD EPYC 9755).", "relaxations with a learned potential, and not DFT (48 atoms): 4 s on one shared H100.", "r²SCAN+rVV10 single point in our DFT code, 7 runs (100 atoms): 39 to 183 s each on 16 vCPUs (AMD EPYC, AMD EPYC 9755, AMD EPYC 9845).", "r²SCAN+rVV10 relaxation in our DFT code, 17 runs (100 atoms): 200 to 731 s each on 16 vCPUs (AMD EPYC 9755, Intel Xeon 6975P-C, Intel Xeon Platinum 8488C).", "HSE06 single point in our DFT code (100 atoms): 10 s on one H200.", "HSE06 relaxation in our DFT code, 22 runs (100 atoms): 13 to 65 s each on one H100.", "r²SCAN+rVV10 search for a lower electronic state in our DFT code, 7 runs (100 atoms): 278 to 508 s each on 16 vCPUs (AMD EPYC 9755).", "HSE06 search for a lower electronic state in our DFT code, 8 runs (100 atoms): 32 to 50 s each on one H100.", "screened hybrid single point in our DFT code (100 atoms): 30 s on one H200.", "screened hybrid single point with a search for a lower electronic state in our DFT code, 5 runs (100 atoms): 46 to 101 s each on one H100.", "rev-vdW-DF2 single point in our DFT code (100 atoms): 35 s on 16 vCPUs (AMD EPYC).", "rev-vdW-DF2 relaxation with a search for a lower electronic state in our DFT code, 5 runs (100 atoms): 146 to 583 s each on 16 vCPUs (AMD EPYC 9755, Intel Xeon 6975P-C).", "r²SCAN+rVV10 spin–orbit single point in our DFT code (100 atoms): 13 s on one H200.", "r²SCAN+rVV10 spin–orbit single point with a search for a lower electronic state in our DFT code, 5 runs (100 atoms): 14 to 54 s each on one H100."]}